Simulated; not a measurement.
{"formula": "YAg3P2S8", "space_group": "C2/c", "property": "Seebeck coefficient against doping and temperature", "of": {"carriers": "electrons"}, "method": {"name": "Boltzmann equation at a constant relaxation time, on r²SCAN's bands with spin–orbit coupling", "program": "The DFT code and BoltzTraP2 26.3.1", "known_error": "In our only tests with gaps over 1 eV in r²SCAN, on three oxides and TiCoSb, whose gaps reach 2.2 eV, it fell short of all 14 measured coefficients, typically by a third."}, "notes": ["BoltzTraP2 interpolated the bands from 237 k-points that symmetry leaves distinct, and misses further points near the edges by about 2 meV.", "Each mass is that of one parabolic band with as many electrons and the same conductivity or Seebeck coefficient.", "The values without an axis are for grains of all orientations side by side. In so low a symmetry the axes are the conductivity's principal ones, which are found anew at each doping and temperature.", "While one sign of carrier conducts, the coefficient depends on how the relaxation time changes with energy, and not on its length. The second set of values has scattering in proportion to the density of states, which in doped crystals missed measurements by more, nearly always falling short, and sometimes had the wrong sign.", "The highest power factor is sought among the dopings of 10¹⁷ to 10²¹ per cm³ that give the coefficient the carriers' own sign, and leave the Fermi level within 0.5 eV of the gap.", "Doping only moves the Fermi level in the static crystal's bands, which is crude at 10²¹ per cm³. Phonon drag and polarons are left out, and whether the crystal can be so doped or so heated isn't calculated.", "The remaining notes are on the crystal's structure and ground state.", "r²SCAN puts Cu's and Ag's filled d levels too high, so such a compound's gap is typically 0.6 to 1.1 eV too narrow, and can close."], "values": {"net_doping_per_cm3": [1e+18, 1e+19, 1e+20, 1e+21], "seebeck_coefficient_microvolt_per_K": {"300 K": [-551, -355, -182, -63], "600 K": [-662, -465, -272, -97], "900 K": [-707, -509, -312, -120]}, "seebeck_coefficient_with_scattering_by_density_of_states_microvolt_per_K": {"300 K": [-468, -272, -97, -27], "600 K": [-577, -380, -190, -51], "900 K": [-641, -443, -248, -78]}, "seebeck_coefficient_by_axis_microvolt_per_K": {"best conducting": {"300 K": [-550, -354, -180, -65], "600 K": [-659, -462, -269, -95], "900 K": [-708, -510, -311, -113]}, "second": {"300 K": [-561, -366, -192, -59], "600 K": [-670, -472, -278, -99], "900 K": [-707, -509, -313, -125]}, "third": {"300 K": [-531, -335, -162, -66], "600 K": [-651, -454, -263, -101], "900 K": [-705, -507, -311, -125]}}, "conductivity_over_relaxation_time_1e18_per_ohm_m_s": {"300 K": [0.031, 0.3, 2.8, 19], "600 K": [0.022, 0.22, 2.1, 16], "900 K": [0.017, 0.17, 1.6, 13]}, "conductivity_over_relaxation_time_by_axis_1e18_per_ohm_m_s": {"best conducting": {"300 K": [0.041, 0.4, 3.7, 26], "600 K": [0.029, 0.29, 2.7, 21], "900 K": [0.022, 0.21, 2.1, 17]}, "second": {"300 K": [0.036, 0.35, 3.4, 23], "600 K": [0.028, 0.28, 2.7, 20], "900 K": [0.021, 0.21, 2.1, 16]}, "third": {"300 K": [0.016, 0.16, 1.3, 7.6], "600 K": [0.01, 0.099, 0.93, 6.6], "900 K": [0.0073, 0.073, 0.7, 5.5]}}, "fermi_level_above_the_conduction_band_bottom_eV": {"300 K": [-0.1, -0.04, 0.03, 0.16], "600 K": [-0.27, -0.15, -0.03, 0.14], "900 K": [-0.47, -0.29, -0.11, 0.11]}, "conductivity_mass_in_electron_masses": {"300 K": [0.92, 0.93, 1.0, 1.5], "600 K": [1.3, 1.3, 1.3, 1.8], "900 K": [1.7, 1.7, 1.7, 2.2]}, "seebeck_mass_in_electron_masses": {"300 K": [1.6, 1.6, 1.8, 2.1], "600 K": [1.9, 1.9, 1.9, 1.7], "900 K": [1.7, 1.7, 1.7, 1.5]}, "highest_power_factor_over_relaxation_time_1e10_W_per_m_K2_s": {"300 K": 11, "600 K": 21, "900 K": 23}, "doping_at_that_power_factor_per_cm3": {"300 K": 3e+20, "600 K": 4e+20, "900 K": 4e+20}, "seebeck_coefficient_at_that_power_factor_microvolt_per_K": {"300 K": -120, "600 K": -171, "900 K": -187}, "gap_of_these_bands_eV": 2.27}, "structure": {"cell": {"a": 17.012, "b": 9.281, "c": 9.454, "beta": 123.32}, "sites": [["Ag", "4e", 0, 0.0681, 0.25], ["Ag", "8f", 0.151, 0.1138, 0.7749], ["Y", "4e", 0, 0.4672, 0.25], ["P", "8f", 0.098, 0.2575, 0.0679], ["S", "8f", 0.0419, 0.3224, 0.5803], ["S", "8f", 0.1251, 0.0527, 0.0235], ["S", "8f", 0.1346, 0.2636, 0.3123], ["S", "8f", 0.1684, 0.4057, 0.0195]], "relaxed_in": "r²SCAN", "starting_structure": "a calculated one from the Materials Project"}, "ground_state": {"method": "r²SCAN", "program": "dft", "energy_above_hull_meV_per_atom": 0, "magnetic_order": "none"}, "notes_on_the_results": {"notes": ["The bands have a gap of 2.27 eV, against a gap of 2.28 eV without spin–orbit coupling.", "Within 0.3 eV of their bottom, the conduction bands have minima at a point near k = (0.73, 0, −0.44) (2 valleys) and at a point near k = (1, 0.23, 0) (2 valleys, 0.11 eV higher). Here k is in the reciprocal axes of the conventional cell. Valleys with a barrier of under 15 meV between them count as one."]}, "run_times": {"this_property": ["r²SCAN+SOC single point with band energies, 4 runs (28 atoms, 16 k-points): from 21 s (bands at 23 k-points) to 74 s (bands at 93 k-points) on 16 vCPUs (AMD EPYC), summing to 3.6 min.", "BoltzTraP2, band interpolation and Boltzmann transport (28 atoms, 22 bands, 237 irreducible k-points): 6 s on 4 vCPUs (AMD EPYC).", "BoltzTraP2, band interpolation and search for valleys (28 atoms, 22 bands, 237 irreducible k-points): 3 s on 4 vCPUs (AMD EPYC).", "Together these used 59 vCPU-minutes."]}}